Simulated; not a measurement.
{"formula": "La4Rh3Ge", "space_group": "Pmm2", "property": "optical response and colour of a metal", "method": {"name": "r²SCAN", "program": "dft", "known_error": "In our tests on 21 metals, its reflectance near 633 nm missed the measured one by 4 percentage points in the median, but by 19 to 28 in copper, TiN and AuAl₂, and in an earlier test by 38 in VN."}, "notes": ["The spectrum is that of independent particles, without local fields or spin–orbit coupling. The free electrons' damping isn't calculated, but taken as 0.1 eV. The transitions between bands are smeared by 0.1 eV, and their lifetimes, which would smooth peaks and dips, are left out.", "A reflectance is a flat surface's at normal incidence, and the colour is that of its mirror reflection in daylight. They and ε are means over polarisations. The film is free-standing and has that mean ε, and the sunlight is AM1.5G. The sphere is far smaller than the wavelength, and a value for a range is a mean over photon energy.", "r²SCAN misplaces the f levels of La, so the transitions from or to them are unreliable.", "The lowest plasmon is taken as the first energy at which ε₁ rises through zero with an ε₂ under 2, or under 5 if that zero is sharp. The strongest peak of energy loss can lie far higher. Over 8 eV ε₁ often grazes zero, so the plasmon can be many eV wide, and another zero could have counted. Its energy hasn't been tested against measurement."], "values": {"unscreened_plasma_energy_of_free_electrons_eV": 2.85, "least_unscreened_plasma_energy_over_polarisations_eV": 2.26, "polarisation_of_plasmon_and_onset": "along b", "lowest_plasmon_eV": 10.24, "interband_onset_eV": null, "reflectance_percent": {"450 nm": 52, "550 nm": 54, "633 nm": 55, "650 nm": 54}, "permittivity_at_633_nm": {"ε1": 5.1, "ε2": 26}, "interband_ε2": {"0.5 eV": 44, "0.75 eV": 30, "1 eV": 26, "1.25 eV": 26, "1.5 eV": 23, "2 eV": 26, "3 eV": 16, "5 eV": 7.6}, "colour_CIELAB": {"L*": 79, "a*": 1, "b*": 2, "C*": 3}, "sunlight_absorbed_by_an_opaque_piece_percent": 45, "daylight_through_a_10_nm_film_percent": 20, "width_of_hyperbolic_range_eV": 0.0, "absorption_of_a_small_sphere_in_water_um2_per_um3": {"400 to 700 nm": 13, "700 to 1350 nm": 5.1}, "mean_interband_ε2_from_800_to_2500_nm": 28}, "structure": {"cell": {"a": 4.289, "b": 4.426, "c": 10.335}, "sites": [["La", "1a", 0, 0, 0], ["La", "1b", 0, 0.5, 0.2978], ["La", "1c", 0.5, 0, 0.4963], ["La", "1d", 0.5, 0.5, 0.7766], ["Rh", "1a", 0, 0, 0.7419], ["Rh", "1b", 0, 0.5, 0.5548], ["Rh", "1c", 0.5, 0, 0.2238], ["Ge", "1d", 0.5, 0.5, 0.0843]], "relaxed_in": "r²SCAN", "starting_structure": "a calculated one from the Alexandria database"}, "ground_state": {"method": "r²SCAN", "program": "dft", "energy_above_hull_meV_per_atom": 64, "magnetic_order": "none"}, "notes_on_the_results": {"notes": ["The free electrons' plasma energy is 2.85 eV (3.0 along a, 3.2 along b and 2.3 along c). The plasmon is given for light polarised along b, where the crystal conducts best. That polarisation's ε₁ first rises through zero at 1.38 eV, but with an ε₂ of 16 that is too damped to count as a plasmon. The lowest zero that is sharp, or has little loss, is the plasmon at 10.24 eV.", "For light polarised along b, the ε₂ of the transitions between bands is already over 1 at 0.3 eV, the lowest energy that is looked at, so no onset is given. A clear window, in which it stays under 1 just above the plasmon, is looked for only where the plasmon lies under 5 eV.", "At 633 nm, depending on the polarisation, it reflects 56% along a, 49% along b and 59% along c, a contrast of 9 points by the unrounded values.", "The absorption of a small sphere of it in water has no strong, clear peak between 0.5 and 5 eV, but rises to 70 μm² per μm³ by 5 eV. The sphere's plasmon needs ε₁ near −3.5 and a small ε₂.", "From 0.32 eV to 1.38 eV, ε₁ is negative for one polarisation and positive for another, and that is the widest of several such stretches. But to count as hyperbolic it has to be larger in size than ε₂ in both, and no such range is 0.05 eV wide. Within that stretch it comes nearest at 0.64 eV, where ε is 2.0 + 40i along a, −36 + 43i along b and 22 + 26i along c."]}, "run_times": {"this_property": ["r²SCAN single point with independent-particle optics (8 atoms, 294 k-points, 147-point k-mesh for the optics, 175 bands, k·p interpolation between the k-points): 2.5 min on 4 vCPUs (AMD EPYC)."]}}